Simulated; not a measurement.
{"formula": "Rb2KEuF6", "space_group": "P2_1/c", "property": "refractive index and optical absorption", "method": {"name": "r²SCAN by independent particles, moved to HSE06's gap, without excitons, local fields, phonons or spin–orbit coupling", "program": "dft", "known_error": "We have no test on magnets, and in our tests on 54 other crystals with direct gaps over 1.2 eV, it missed the refractive index measured below the gap by 3% on average."}, "notes": ["Spin–orbit coupling, which is left out, splits a partly filled f shell, and may change the gap and this spectrum markedly.", "The onsets share the error of HSE06's gap. We have no test on trivalent europium, whose empty 4f level may set the gap, and in our tests on three chalcogenides of divalent europium, whose gaps start from 4f levels, HSE06 was 1 to 1.5 eV narrower than the measured gap.", "Coordinates of k are in the reciprocal axes of the conventional cell.", "The remaining notes are on the crystal's structure and ground state.", "r²SCAN puts Eu's filled 4f levels too high, which narrows the gap of a compound of divalent Eu or closes it, and its volume can be 5% too small. It also binds trivalent Eu too weakly, by about 0.6 eV for each Eu atom beyond its usual error, in our test against measurement.", "Beside the open 4f shell of trivalent Ce, Eu or Yb, the gap in r²SCAN usually opens at the 4f levels, and was 4 to 8 times too narrow in our tests on five oxides.", "r²SCAN can choose the wrong magnetic order, or give one to a crystal that really has none."], "caution": "Some of these results are doubtful; see the notes after them.", "values": {"refractive_index_at_long_wavelengths": 1.38, "electronic_permittivity": 1.9, "refractive_index_at_589_nm": 1.38, "birefringence_at_long_wavelengths": 0.002, "birefringence_at_589_nm": 0.002, "abbe_number": 130, "onset_of_direct_absorption_at_1_per_μm_eV": 7.29, "onset_above_band_gap_eV": 1.98, "onset_of_direct_absorption_at_10_per_μm_eV": 8.34, "direct_absorption_at_589_nm_per_μm": 0, "efficiency_of_an_ideal_solar_cell_0.5_μm_thick_by_direct_absorption_percent": 0.0}, "structure": {"cell": {"a": 6.553, "b": 6.703, "c": 11.236, "beta": 124.84}, "sites": [["Rb", "4e", 0.2314, 0.0459, 0.7476], ["K", "2a", 0, 0, 0], ["Eu", "2d", 0.5, 0, 0.5], ["F", "4e", 0.1817, 0.1905, 0.451], ["F", "4e", 0.2519, 0.7353, 0.441], ["F", "4e", 0.3716, 0.0471, 0.2708]], "relaxed_in": "r²SCAN", "starting_structure": "a guess, made by putting other elements into another crystal's structure, and relaxing or resizing it with learned potentials"}, "ground_state": {"method": "r²SCAN", "program": "dft", "energy_above_hull_meV_per_atom": 21, "magnetic_order": "ferromagnetic", "kind_of_order_is_decided_in_this_method": false}, "notes_on_the_results": {"notes": ["Every transition is moved up by 4.31 eV, which makes the least direct gap 5.32 eV, as in HSE06. That is also its band gap, to within 0.02 eV.", "The transition across r²SCAN's least direct gap, at a point near k = (0.24, 0.23, −0.27), is forbidden or nearly so: its Kane energy 2|p|²/m is under 0.01 eV. No transition at that point up to 3.0 eV higher has a mean Kane energy of 1 eV.", "Direct absorption that is under 1 per μm, but can still matter in a thick piece, begins at the least direct gap of 5.32 eV.", "The polarisations' onsets lie close together: their spread, from where one reaches 1 per μm to where all do, is 0.03 eV.", "Up to 12 eV, the mean ε₂, smoothed by 0.1 eV, has peaks of 0.13 at 7.4 eV, 0.50 at 8.6 eV and 0.39 at 11.4 eV.", "The shift exceeds the gap that it corrects, so the strength of the absorption near the edge is uncertain. Where that absorption is strong, the index is uncertain too, even at long wavelengths. In a magnet one shift for all transitions is crude, and those within an ion's own shell, which colour many such crystals, are missing. r²SCAN misplaces the f levels of Eu, so the transitions from or to them are unreliable.", "The remaining notes are on the crystal's structure and ground state.", "Its Eu has a moment of about 6 μB, which marks it as trivalent, or nearly so. The real trivalent ion has no moment in its ground state, since its orbital moment, which is left out here, cancels its spin. r²SCAN also puts its one empty majority-spin 4f level at or just above the Fermi level, which closes any real gap or makes it far too narrow.", "The magnetic order is undecided, since the lowest states are too close to rank with confidence."]}, "run_times": {"this_property": ["HSE06 single point with band energies (20 atoms, 24 k-points, bands at 7 k-points, spin-polarised): 69 s on 16 vCPUs (AMD EPYC).", "r²SCAN single point with independent-particle optics (20 atoms, 100 k-points, 50-point k-mesh for the optics, 194 bands, k·p interpolation between the k-points, spin-polarised): 69 s on 16 vCPUs (AMD EPYC).", "r²SCAN single point with independent-particle optics (20 atoms, 100 k-points, 1 k-point for the optics, 53 empty bands, spin-polarised): 79 s on 16 vCPUs (AMD EPYC).", "Together these used 58 vCPU-minutes."]}}